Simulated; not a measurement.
{"formula": "CoTiTaO6", "space_group": "P4_2nm", "property": "Bader charges", "method": {"name": "r²SCAN+U (U = 2.3 eV on Co and 1.4 eV on Ti), with Bader's analysis of the density", "program": "our DFT code", "known_error": "In our tests on over 100 crystals, our DFT code's and VASP's mean charges of an element differed by 0.01 e in the median, and by about 0.3 e at most, in perchlorates, where our DFT code's match a calculation with all the electrons."}, "notes": ["A Bader charge is not an oxidation state: in a salt it's usually smaller, and in an alloy it also counts how the atoms share the space.", "Our own script averages the atoms' charges, and gives any maximum of the density on a bond between two like atoms of a non-metal or metalloid to those atoms.", "The values leave out spin–orbit coupling.", "The remaining notes are on the crystal's structure and ground state.", "In a compound of low-spin Fe, Co or Ni without moments, the gap in r²SCAN+U can be too wide as well as too narrow."], "values": {"mean_charges_e": {"Co": 1.6, "Ti": 2.42, "Ta": 3.05, "O": -1.18}, "mean_basin_volumes_Å3": {"Co": 7.3, "Ti": 6.8, "Ta": 8.9, "O": 11.7}}, "structure": {"cell": {"a": 4.574, "c": 8.885}, "sites": [["Co", "2a", 0, 0, 0], ["Ti", "2a", 0, 0, 0.3305], ["Ta", "2a", 0, 0, 0.6666], ["O", "4c", 0.1915, 0.1915, 0.1645], ["O", "4c", 0.1957, 0.1957, 0.837], ["O", "4c", 0.201, 0.201, 0.5004]], "relaxed_in": "r²SCAN+U (U = 2.3 eV on Co and 1.4 eV on Ti)", "starting_structure": "a calculated one from the Alexandria database"}, "ground_state": {"method": "r²SCAN+U", "program": "our DFT code", "energy_above_hull_meV_per_atom": 49, "magnetic_order": "none"}, "run_times": {"this_property": ["Our DFT code, r²SCAN+U single point with Bader charges (18 atoms, 192 k-points): 77 s on 4 vCPUs (Intel Xeon)."]}}